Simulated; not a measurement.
{"formula": "Ge3N4", "space_group": "P31c", "property": "point defect", "of": {"defect": "C on N's site", "site": ["N", "2a", 0, 0, 0.2972]}, "method": {"name": "HSE06 supercell at one k-point, with the atoms held where r²SCAN left them after a search in PBEsol, and corrected for its size", "program": "VASP 6.6.1, with our DFT code for the band gap and the permittivities, and pydefect 0.10.1 for the correction", "known_error": "Only two deep acceptors' levels were checked, which were 0.06 and 0.13 eV deeper than measured."}, "notes": ["Only the nearest neighbours are listed, so longer bonds may be left out.", "The remaining notes are on the crystal's structure and ground state.", "The gap in r²SCAN is typically 20 to 30% too narrow, by our tests."], "caution": "Some of these results are doubtful; see the notes after them.", "structure": {"cell": {"a": 8.215, "c": 5.94}, "sites": [["Ge", "6c", 0.0823, 0.5115, 0], ["Ge", "6c", 0.0859, 0.8326, 0.2963], ["N", "2a", 0, 0, 0.2972], ["N", "2b", "1/3", "2/3", 0.9391], ["N", "6c", 0.0032, 0.6835, 0.0428], ["N", "6c", 0.0447, 0.3884, 0.2722]], "relaxed_in": "r²SCAN", "starting_structure": "a calculated one from the Materials Project"}, "values": {"host_band_gap_eV": 3.8, "stable_charges": [1, 0, -1], "transition_levels": [{"charges": "+1/0", "above_valence_band_eV": 1.9, "below_conduction_band_eV": 1.9}, {"charges": "0/-1", "above_valence_band_eV": 2.18, "below_conduction_band_eV": 1.61}]}, "ground_state": {"method": "r²SCAN", "program": "our DFT code", "energy_above_hull_meV_per_atom": 0, "magnetic_order": "none"}, "notes_on_the_results": {"notes": ["Charges from +1 to −1 were calculated, in a supercell of 84 atoms whose images lie 10.1 Å apart. There, at one mean-value k-point, away from Γ, VASP relaxed eleven defect structures with PBEsol, and then, with r²SCAN, the best at each charge that the defect held. A relaxation stops, often at its first step in the second functional, once it is predicted to gain under 4 meV more in the first or 8 meV in the second, and that gain is counted. One that runs out of steps may have up to 50 meV left. The size correction (after Kumagai and Oba) uses a static permittivity of 9.1 to 9.2 by axis. Of three sites it is on the one that is lowest at a charge of −1, by 0.04 and 0.10 eV in PBEsol. Its other charges were started only there, and on another site its levels may differ. Of the four sites that N has, only three were calculated.", "VASP then ran HSE06 on three of the defect's structures and on the perfect cell, with the atoms held. Those are the states that were stable in r²SCAN or might become so, and the hybrid hasn't tested any other charge. The valence-band top is the perfect cell's highest level, moved by r²SCAN's step from its k-point to the true top, and the gap of 3.8 eV is HSE06's by our DFT code.", "As the Fermi level rises through the gap, the defect's charge goes from +1 to 0, then −1. (+1/0) lies 1.90 eV above the valence-band top and 1.90 eV below the conduction-band bottom. (0/−1) lies 2.18 eV above the valence-band top and 1.61 eV below the conduction-band bottom.", "Counting from the valence-band top, the study from r²SCAN's energies, in the same gap, has (+1/0) at 1.69 eV; (0/−1) at 2.27 eV.", "At a charge of −1, it has 3 Ge at 1.83 Å, where N had 3 Ge at 1.83 Å. At a charge of 0, with one unpaired electron and 64% of the atoms' spin on one C, it has 3 Ge at 1.88 Å, where N had 3 Ge at 1.83 Å. At a charge of +1, it has 1 N at 1.54 Å and 3 Ge at 2.00 Å, where N had 3 Ge at 1.83 Å, and lies 0.7 Å off the site, and one N atom has moved 0.7 Å towards the defect's site.", "HSE06 often makes so wide a gap too narrow, by a few tenths of an eV or, in the widest, by over 2 eV, so levels may lie further from one edge or both than is given, and one just inside the true gap may be missed."]}, "run_times": {"this_property": ["Our DFT code, r²SCAN single point (28 atoms, 36 k-points): 20 s on 4 vCPUs (AMD EPYC).", "Our DFT code, HSE06 single point with band energies (28 atoms, 36 k-points, bands at 1 k-point): 1.8 min on 16 vCPUs (AMD EPYC).", "Our DFT code, r²SCAN single point with band energies (28 atoms, 80 k-points, bands at 4 k-points): 23 s on 4 vCPUs (AMD EPYC).", "Our DFT code, r²SCAN DFPT Γ-point phonons, permittivity and Born charges with their ground state (28 atoms, 80 k-points, further k-points of its own for the field's response): 2.8 min on 16 vCPUs (AMD EPYC).", "pydefect, finite-size charge corrections, 12 runs: 2 to 3 s each on 4 vCPUs (AMD EPYC), summing to 30 s.", "Its runs, timed or not, include those on the perfect crystal, and the semilocal search for the defect's structures."]}}